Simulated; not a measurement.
{"formula": "Cs2KCuCl6", "space_group": "Fm-3m", "property": "orbital make-up of the electronic states", "method": {"name": "r²SCAN+rVV10, with Löwdin's projections of the states", "program": "our DFT code", "known_error": "In our tests on 61 crystals, our DFT code and VASP agreed within 0.05 eV on a centre and 1 point on a share nine times in ten, but another choice of orbitals often changes a share by 10 to 60% of itself, and typically moves a centre by 0.1 eV, or by 0.3 for an early metal's d and 0.7 for a metal's p."}, "notes": ["Our DFT code projects the states on free atoms' orbitals, made orthogonal by Löwdin's method, and our own script averages over energy, so counts and shares are approximate.", "A shell's centre is the mean energy of the middle 80% of its filled states, over all its element's atoms, and its marks are the means around their 10% and 90% points. Its count includes its share of the bonds, so a formally empty shell has one too.", "Energies are from the valence-band top, and states are counted down to −12 eV, or −17 for Cs 5p, K 3p and Cl 3p. A shell may have gaps between its marks, so its centre is a mean and needn't be a level. Weight in a distant band can pull a mark far out, and the centre too.", "The shares of the highest filled and the lowest empty state are means over any states that are degenerate with them. Those within 0.3 eV can differ, since a flatter band nearby can outweigh that state.", "The rest of the states lies in shells that aren't named, such as most elements' outer s, or in no orbital, as between the atoms. Most metals' empty p shells aren't projected on, so their neighbours' counts and shares take in part of that weight.", "The empty d shell of Cs isn't projected on, so the other atoms' shares take in part of that weight.", "These states are calculated without spin–orbit coupling, which would split Cs 5p.", "The remaining notes are on the crystal's structure and ground state.", "Without a U, the gap in r²SCAN+rVV10 of a compound with moments on an open d shell can be several times too narrow.", "r²SCAN+rVV10 can choose the wrong magnetic order, or give one to a crystal that really has none."], "structure": {"cell": {"a": 10.535}, "sites": [["Cs", "8c", 0.25, 0.25, 0.25], ["K", "4a", 0, 0, 0], ["Cu", "4b", 0.5, 0.5, 0.5], ["Cl", "24e", 0.2779, 0, 0]], "relaxed_in": "r²SCAN+rVV10", "starting_structure": "a calculated one from the Alexandria database"}, "values": {"filled_shells": {"Cs 5p": {"electrons_per_atom": 6.0, "centre_eV": -5.97, "lower_mark_eV": -6.0, "upper_mark_eV": -5.9}, "K 3p": {"electrons_per_atom": 6.0, "centre_eV": -11.39, "lower_mark_eV": -11.7, "upper_mark_eV": -11.4}, "Cu 3d": {"electrons_per_atom": 9.1, "centre_eV": -3.2, "lower_mark_eV": -4.5, "upper_mark_eV": -1.3}, "Cl 3p": {"electrons_per_atom": 5.6, "centre_eV": -1.17, "lower_mark_eV": -3.2, "upper_mark_eV": -0.2}}, "shares_within_0.3_eV_of_the_valence_band_top_percent": {"Cl 3p": 94, "Cu 3d": 4, "the rest": 1}, "shares_within_0.3_eV_of_the_conduction_band_bottom_percent": {"Cl 3p": 59, "Cu 3d": 37, "the rest": 4}, "shares_of_the_highest_filled_state_percent": {"Cl 3p": 99}, "shares_of_the_lowest_empty_state_percent": {"Cl 3p": 56, "Cu 3d": 39, "the rest": 5}}, "ground_state": {"method": "r²SCAN+rVV10", "program": "our DFT code", "energy_above_hull_meV_per_atom": 21, "magnetic_order": "antiferromagnetic"}, "notes_on_the_results": {"notes": ["The highest energy at which Cs 5p holds most of the states is −5.85 eV, and the next band begins 1.30 eV above that. The highest energy at which K 3p holds most of the states is −11.35 eV, and the next band begins 5.20 eV above that."]}, "run_times": {"this_property": ["Our DFT code, r²SCAN+rVV10 single point with density of states (20 atoms, 5×5×5 k-mesh, 9×9×9 k-mesh for the density of states, spin-polarised): 74 s on 16 vCPUs (Intel Xeon)."]}}